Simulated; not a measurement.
{"formula": "NiBi2", "space_group": "C2/m", "property": "phonon-limited electrical resistivity", "method": {"name": "Harmonic phonons and their coupling to the electrons by linear response in r²SCAN, without spin–orbit coupling, and then the Boltzmann equation, whose result our own script scales to the converged plasma energy", "program": "dft", "known_error": "In our tests it gave 0.35 to 1.6 times the measured resistivities of 37 compounds, and typically 0.85 times."}, "notes": ["The mesh of phonons stands for a supercell 11 Å wide. The electrons' smearing of 0.4 eV, with which the phonons were calculated, can hide a weak charge-density wave. For the sums over the Fermi surface, the phonons and their coupling were interpolated onto a much denser mesh.", "The resistivity that is given without an axis is the inverse of the conductivity's mean over directions, the mean free path is a mean too, and the plasma energy a root mean square.", "Spin–orbit coupling is left out, which may matter with Bi.", "In our tests on 20 superconductors, λ in r²SCAN was typically 1.5 times the value inferred from experiment.", "The remaining notes are on the crystal's structure and ground state.", "The measured crystal that matches it was made under high pressure, and may be only metastable at normal pressure.", "A real form can lie above another if it is made at high pressure or temperature. DFT can also misrank two forms, as r²SCAN puts rutile above anatase, and hcp Co above bcc."], "caution": "Some of these results are doubtful; see the notes after them.", "structure": {"cell": {"a": 13.041, "b": 4.059, "c": 5.555, "beta": 100.12}, "sites": [["Ni", "4i", 0.2307, 0, 0.3506], ["Bi", "4i", 0.1632, 0, 0.8194], ["Bi", "4i", 0.4099, 0, 0.6897]], "relaxed_in": "r²SCAN", "starting_structure": "a measured one from the Crystallography Open Database"}, "values": {"resistivity_300K_microohm_cm": 35, "principal_resistivity_300K_microohm_cm": [24, 39, 54], "directions_of_principal_resistivity": ["along b", "at 16° to c", "at 26° to a"], "resistivity_rise_300K_percent_per_K": 0.34, "resistivity_77K_microohm_cm": 7.7, "resistivity_of_8nm_wire_along_best_of_three_axes_300K_microohm_cm": 35, "current_weighted_mean_free_path_300K_nm": 5.2, "drude_lifetime_300K_fs": 8.0, "electronic_thermal_conductivity_by_wiedemann_franz_300K_W_per_m_K": 21, "plasma_energy_eV": 4.2, "principal_plasma_energy_eV": [3.4, 4.1, 4.8], "directions_of_principal_plasma_energy": ["at 29° to a", "at 19° to c", "along b"], "root_mean_square_fermi_speed_1e6_m_per_s": 0.59, "states_of_both_spins_at_fermi_level_per_eV_per_atom": 0.46, "electron_phonon_coupling_lambda": 0.52, "transport_electron_phonon_coupling": 0.53, "phonon_energy_below_which_half_of_the_transport_coupling_lies_meV": 7.9, "phonon_energy_below_which_half_of_the_resistivity_at_77K_lies_meV": 7.5}, "ground_state": {"method": "r²SCAN", "program": "dft", "energy_above_hull_meV_per_atom": 21, "magnetic_order": "none"}, "notes_on_the_results": {"notes": ["In μΩ cm, the resistivity is 1207 times the transport coupling, λ_tr, over the square of the plasma energy in eV, times 0.99 for how fully 300 K excites the phonons, and times 0.98 for the rest: the current favours the states that scatter least, and the bands change within kT of the Fermi level. The rise with temperature and the value at 77 K are by Ziman's formula, which at 77 K lay 10 to 80% above the full Boltzmann equation in our tests.", "The wire is a square one along b, the best of three directions at right angles, whose walls scatter every electron diffusely. Wires in other directions may differ: in our two tests on cubic metals, they gave up to 7% more in NiAl, and about twice as much in ReO₃.", "The mean free path isn't scaled to the converged plasma energy, and its convergence with the mesh for the Fermi surface wasn't checked. With an eighth of the points on the mesh for the Fermi surface, the resistivity comes out within 1%, and the wire's differs by under 1%. The full mesh's density of states is within 3% of the converged one. The phonons' own mesh wasn't refined. The phonons were calculated directly at none of the wavevectors that would double the primitive cell, so an instability there could be missed.", "The remaining notes are on the crystal's structure and ground state.", "Another structure of this formula, one built by analogy with a form of NiSb₂, in space group Pnnm, lies 7 meV per atom below the crystal."]}, "run_times": {"this_property": ["r²SCAN single point (6 atoms, 72 k-points): 12 s on 4 vCPUs (Intel Xeon).", "r²SCAN relaxation, 2 runs (6 atoms): 6 s (270 k-points, 5 steps) and 20 s (588 k-points, 4 steps) on 16 vCPUs.", "r²SCAN DFPT electron–phonon coupling with its ground state, Boltzmann resistivity and Eliashberg equations (6 atoms, 243 k-points, 9-point q-mesh, 4,608-point fine k- and q-mesh): 28 min on 60 vCPUs (AMD EPYC).", "Together these used 28 vCPU-hours."]}}